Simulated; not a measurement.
{"material": "amorphous Sb₆₀As₈S₃₂", "nominal_atomic_percent": {"As": 8.0, "S": 32.0, "Sb": 60.0}, "how_its_cells_were_made": "A learned potential (a NEP) cooled 6 melts of about 100 atoms (starting temperature 1200 K) at 0.7 K/ps, under 0.3 GPa, and another, PET-MAD, annealed them. VASP, in r²SCAN+rVV10 without spin, then relaxed each glass's atoms and volume at 0 K. The melts were cooled under a load, which was chosen to bring six trial glasses near their measured densities. So fast a quench leaves more disorder than a real glass has, and the composition may really crystallise or unmix.", "cell": "Number 3 of 6. One cell's values scatter about the glass's.", "atoms_in_the_cell": {"As": 8, "S": 32, "Sb": 60}, "structure": {"method": "A learned potential's quench, last relaxed in r²SCAN+rVV10 by our DFT code.", "cubic_cell_side_angstrom": 14.196, "positions_angstrom": {"As": [[0.87, 0.76, 3.22], [10.92, 7.46, 1.72], [1.6, 4.1, 8.94], [1.83, 8.32, 8.34], [11.45, 9.64, 2.71], [3.29, 13.39, 12.08], [13.9, 9.41, 2.69], [8.95, 11.94, 7.49]], "S": [[1.88, 0.62, 9.07], [10.56, 2.5, 4.66], [6.26, 7.3, 0.44], [7.32, 4.55, 5.23], [7.26, 4.59, 13.19], [8.37, 10.29, 14.01], [12.65, 12.92, 1.26], [8.24, 8.52, 4.23], [1.89, 11.79, 1.18], [0.49, 1.86, 12.09], [11.62, 14.03, 8.2], [14.03, 1.58, 6.26], [6.06, 1.64, 0.83], [6.73, 1.13, 11.48], [5.48, 8.3, 9.07], [6.44, 11.38, 4.19], [4.07, 5.66, 11.46], [2.31, 11.15, 4.71], [10.99, 6.25, 5.11], [1.82, 5.58, 3.62], [6.32, 4.53, 8.91], [11.57, 13.03, 4.91], [11.38, 1.96, 11.01], [0.13, 6.91, 0.05], [4.53, 3.04, 3.77], [4.22, 8.0, 5.55], [3.37, 8.45, 2.25], [3.77, 4.98, 0.73], [4.71, 10.47, 13.91], [9.45, 5.67, 10.2], [11.83, 4.11, 7.77], [8.8, 2.31, 8.35]], "Sb": [[0.98, 3.44, 13.94], [9.52, 8.23, 8.08], [0.2, 12.35, 7.95], [4.95, 12.93, 14.14], [9.07, 3.65, 11.62], [6.83, 3.19, 2.81], [13.84, 12.11, 10.85], [6.44, 9.6, 1.29], [10.44, 10.2, 6.19], [0.56, 9.51, 0.14], [4.13, 6.13, 2.96], [9.97, 0.25, 9.93], [6.29, 6.37, 10.53], [2.06, 8.73, 4.35], [2.84, 2.28, 10.63], [9.38, 1.53, 0.05], [2.75, 10.9, 8.23], [1.56, 4.95, 6.12], [5.2, 9.48, 11.42], [12.77, 9.4, 10.63], [9.19, 13.73, 2.04], [10.46, 3.9, 1.32], [13.22, 3.47, 1.97], [5.09, 0.48, 9.68], [12.37, 4.05, 5.27], [6.2, 1.16, 7.15], [3.96, 7.04, 13.56], [5.07, 13.39, 3.71], [14.07, 7.5, 6.66], [9.42, 10.13, 10.3], [0.49, 12.13, 3.17], [0.05, 5.28, 10.72], [1.11, 7.94, 10.88], [6.83, 11.54, 10.27], [11.96, 10.78, 0.26], [5.21, 3.78, 6.14], [12.84, 10.0, 7.77], [12.4, 6.34, 8.75], [9.91, 0.03, 6.37], [14.02, 2.05, 8.7], [5.49, 2.95, 13.09], [7.46, 13.09, 12.62], [3.66, 6.49, 7.41], [9.11, 6.33, 3.53], [12.0, 0.78, 13.24], [2.66, 10.9, 11.16], [11.35, 4.77, 12.97], [2.46, 1.33, 1.23], [13.47, 6.45, 2.25], [7.05, 8.28, 6.52], [6.5, 11.16, 6.64], [11.62, 0.59, 3.18], [8.72, 4.67, 7.95], [3.89, 13.79, 6.34], [1.09, 13.63, 13.69], [7.53, 0.71, 4.07], [11.16, 12.57, 11.87], [11.14, 7.63, 13.25], [8.49, 8.37, 12.4], [2.15, 1.77, 5.29]]}}, "density": {"method": "The volume that VASP's r²SCAN+rVV10 gave after the learned potential's quench.", "known_error": "It was about 4% under the measured density in 32 chalcogenide glasses and films.", "g_per_cm3": 5.18}, "thermal_conductivity": {"method": "Calculated by the harmonic theory of Allen and Feldman, in r²SCAN+rVV10 without spin, by our plane-wave PAW DFT code. That relaxed the cell's atoms again at its volume, to 0.003 eV/Å, and found its force constants by perturbation theory, at 300 eV and Γ. They were interpolated to 4×4×4 wavevectors. The long-ranged forces of the Born charges are left out in this cell, where the filled and empty levels at that k-point, which may be a defect's, lie within 0.5 eV, and the levels there are smeared by 0.05 eV. A mode's diffusivity sums its couplings to the others by the heat flux, and we gave that sum's delta function a Gaussian's standard deviation of 0.41 meV, which is four spacings of the lower half of the modes. The modes have Bose–Einstein statistics, and the structure is frozen at every temperature. Anharmonicity, the long free paths of sound waves, any electrons' heat and a film's interfaces are left out.", "known_error": "It usually reads low, and it failed its check on changes. For about 35 chalcogenide glasses and films at room temperature, it gave a median of about 0.75 of the measured value, and 0.6 to 1.15 for eight in ten. Most bulk selenides read about 0.7, as did Ge₂Sb₂Te₅, the best-measured film, while one laboratory's films and two Te-rich glasses mostly read high. It followed the changes among bulk Ge–Ga–Se glasses, but among like tellurides it did worse than assuming none. Other temperatures are unchecked, and many such glasses soften or crystallise below 600 K.", "at_300_k_w_per_m_k": 0.184, "along_x_y_and_z_at_300_k_w_per_m_k": [0.16, 0.197, 0.195], "by_temperature_w_per_m_k": {"100 K": 0.163, "150 K": 0.175, "200 K": 0.18, "250 K": 0.182, "300 K": 0.184, "400 K": 0.185, "500 K": 0.186, "600 K": 0.187}}, "run_times": ["r²SCAN+rVV10 relaxation, perturbation theory and Allen–Feldman sums in our DFT code (100 atoms): 717 s on 16 vCPUs (AMD EPYC)."]}